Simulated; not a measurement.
{"formula": "Ga2Ge2O7", "space_group": "C2/m", "property": "infrared spectrum", "method": {"name": "r²SCAN, from the harmonic vibrations at Γ and the Born charges", "program": "dft", "known_error": "In our tests of r²SCAN on 200 measured infrared and Raman lines of 41 crystals, half of the frequencies were within 1.6% and nine in ten within 7%, soft ones worst, but no intensity was compared with a measurement."}, "notes": ["By symmetry, the optical modes are 8Ag + 7Bg, seen in Raman spectra alone; and 6Au + 9Bu, seen in infrared spectra alone.", "Only a few kinds of bond are examined in naming a mode's motion, so it may also stretch others.", "The lines are at their harmonic, transverse frequencies, and a negative one is imaginary. Stability away from Γ wasn't calculated. Intensities are areas, averaged over directions and for a mole of the formula as it's written. A relative one has the largest as 100, and is null where symmetry forbids the line. Brackets give the direction of the field that is absorbed. Only the main shares of the kinetic energy are given.", "The remaining notes are on the crystal's structure and ground state.", "The gap in r²SCAN is typically 20 to 30% too narrow, by our tests."], "caution": "Some of these results are doubtful; see the notes after them.", "structure": {"cell": {"a": 6.114, "b": 8.454, "c": 4.888, "beta": 101.78}, "sites": [["Ga", "4g", 0, 0.309, 0], ["Ge", "4i", 0.2488, 0, 0.3944], ["O", "2c", 0, 0, 0.5], ["O", "4i", 0.4291, 0, 0.7354], ["O", "8j", 0.2362, 0.1771, 0.2017]], "relaxed_in": "r²SCAN", "starting_structure": "a calculated one from the Open Quantum Materials Database"}, "values": {"infrared_active_lines": 15, "strongest_line_cm-1": null, "as_calculated_for_the_unstable_structure": {"strongest_line_cm-1": 246, "its_intensity_km_per_mol": 1274, "total_intensity_km_per_mol": 7862, "highest_polar_longitudinal_frequency_cm-1": 1134, "lines": [{"frequency_cm-1": -69, "symmetry": "Bu (⊥ b)", "relative_intensity": 15, "raman_active": false, "kinetic_energy": "O 75%, Ge 19%", "motion": "bends Ge₂O₇ groups"}, {"frequency_cm-1": 12, "symmetry": "Au (∥ b)", "relative_intensity": 5, "raman_active": false, "kinetic_energy": "O 96%", "motion": "bends Ge₂O₇ groups"}, {"frequency_cm-1": 125, "symmetry": "Bg", "relative_intensity": null, "raman_active": true, "kinetic_energy": "O 55%, Ge 36%", "motion": "turns Ge₂O₇ groups"}, {"frequency_cm-1": 146, "symmetry": "Bu (⊥ b)", "relative_intensity": 8, "raman_active": false, "kinetic_energy": "O 40%, Ga 31%, Ge 28%"}, {"frequency_cm-1": 156, "symmetry": "Bg", "relative_intensity": null, "raman_active": true, "kinetic_energy": "Ga 95%"}, {"frequency_cm-1": 206, "symmetry": "Ag", "relative_intensity": null, "raman_active": true, "kinetic_energy": "Ga 68%, Ge 26%"}, {"frequency_cm-1": 207, "symmetry": "Bg", "relative_intensity": null, "raman_active": true, "kinetic_energy": "Ga 58%, O 37%"}, {"frequency_cm-1": 237, "symmetry": "Au (∥ b)", "relative_intensity": 25, "raman_active": false, "kinetic_energy": "O 69%, Ga 29%", "motion": "bends Ge₂O₇ groups"}, {"frequency_cm-1": 246, "symmetry": "Bu (⊥ b)", "relative_intensity": 100, "raman_active": false, "kinetic_energy": "O 59%, Ga 40%", "motion": "stretches Ga–O"}, {"frequency_cm-1": 264, "symmetry": "Bu (⊥ b)", "relative_intensity": 15, "raman_active": false, "kinetic_energy": "O 66%, Ge 24%", "motion": "bends Ge₂O₇ groups"}, {"frequency_cm-1": 282, "symmetry": "Au (∥ b)", "relative_intensity": 3, "raman_active": false, "kinetic_energy": "O 36%, Ge 32%, Ga 32%"}, {"frequency_cm-1": 291, "symmetry": "Ag", "relative_intensity": null, "raman_active": true, "kinetic_energy": "Ge 63%, Ga 19%, O 18%", "motion": "turns Ge₂O₇ groups"}, {"frequency_cm-1": 311, "symmetry": "Ag", "relative_intensity": null, "raman_active": true, "kinetic_energy": "O 87%", "motion": "bends Ge₂O₇ groups"}, {"frequency_cm-1": 315, "symmetry": "Bg", "relative_intensity": null, "raman_active": true, "kinetic_energy": "O 82%, Ge 17%", "motion": "bends Ge₂O₇ groups"}, {"frequency_cm-1": 365, "symmetry": "Ag", "relative_intensity": null, "raman_active": true, "kinetic_energy": "O 84%", "motion": "bends Ge₂O₇ groups"}, {"frequency_cm-1": 370, "symmetry": "Bu (⊥ b)", "relative_intensity": 29, "raman_active": false, "kinetic_energy": "O 42%, Ga 37%, Ge 21%"}, {"frequency_cm-1": 387, "symmetry": "Ag", "relative_intensity": null, "raman_active": true, "kinetic_energy": "Ge 66%, O 27%", "motion": "stretches Ge–O symmetrically"}, {"frequency_cm-1": 392, "symmetry": "Au (∥ b)", "relative_intensity": 41, "raman_active": false, "kinetic_energy": "O 90%", "motion": "bends Ge₂O₇ groups"}, {"frequency_cm-1": 399, "symmetry": "Bg", "relative_intensity": null, "raman_active": true, "kinetic_energy": "Ga 36%, O 32%, Ge 32%"}, {"frequency_cm-1": 444, "symmetry": "Bu (⊥ b)", "relative_intensity": 88, "raman_active": false, "kinetic_energy": "O 88%", "motion": "bends Ge₂O₇ groups"}, {"frequency_cm-1": 528, "symmetry": "Bg", "relative_intensity": null, "raman_active": true, "kinetic_energy": "O 99%", "motion": "bends Ge₂O₇ groups"}, {"frequency_cm-1": 540, "symmetry": "Ag", "relative_intensity": null, "raman_active": true, "kinetic_energy": "O 85%", "motion": "bends Ge₂O₇ groups"}, {"frequency_cm-1": 553, "symmetry": "Au (∥ b)", "relative_intensity": 35, "raman_active": false, "kinetic_energy": "O 90%", "motion": "bends Ge₂O₇ groups"}, {"frequency_cm-1": 649, "symmetry": "Bu (⊥ b)", "relative_intensity": 97, "raman_active": false, "kinetic_energy": "O 83%, Ge 17%", "motion": "stretches Ge–O antisymmetrically"}, {"frequency_cm-1": 754, "symmetry": "Bu (⊥ b)", "relative_intensity": 23, "raman_active": false, "kinetic_energy": "O 96%", "motion": "stretches Ge–O"}, {"frequency_cm-1": 754, "symmetry": "Au (∥ b)", "relative_intensity": 77, "raman_active": false, "kinetic_energy": "O 90%", "motion": "stretches Ge–O antisymmetrically"}, {"frequency_cm-1": 763, "symmetry": "Ag", "relative_intensity": null, "raman_active": true, "kinetic_energy": "O 95%", "motion": "stretches Ge–O"}, {"frequency_cm-1": 865, "symmetry": "Bg", "relative_intensity": null, "raman_active": true, "kinetic_energy": "O 91%", "motion": "stretches Ge–O antisymmetrically"}, {"frequency_cm-1": 875, "symmetry": "Ag", "relative_intensity": null, "raman_active": true, "kinetic_energy": "O 96%", "motion": "stretches Ge–O"}, {"frequency_cm-1": 1087, "symmetry": "Bu (⊥ b)", "relative_intensity": 57, "raman_active": false, "kinetic_energy": "O 95%", "motion": "stretches Ge–O antisymmetrically"}]}}, "ground_state": {"method": "r²SCAN", "program": "dft", "energy_above_hull_meV_per_atom": 82, "magnetic_order": "none"}, "notes_on_the_results": {"notes": ["The second strongest line, at 649 cm⁻¹, is 97% as strong as the strongest, so a small error could make them change places. No line or strength counts as a value, since the structure is unstable.", "The Born charges, as means over directions and each element's atoms, are 3.35 for Ga, 3.74 for Ge and −2.03 for O. A line's dipole needn't follow from the mean Born charges, since their principal values run from −3.55 to −1.20 for O.", "An imaginary frequency means that in r²SCAN the crystal would distort along that vibration. Moving the atoms along the vibration at 69i cm⁻¹ would lower the space group to Cm.", "The remaining notes are on the crystal's structure and ground state.", "Another structure of this formula, one built by analogy in space group C2/c, lies 47 meV per atom below the crystal."]}, "run_times": {"this_property": ["r²SCAN DFPT Γ-point phonons, permittivity and Born charges with their ground state (11 atoms, 80 k-points, further k-points of its own for the field's response): 24 s on 16 vCPUs (Intel Xeon)."]}}